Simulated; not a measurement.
{"formula": "CaAuZn2", "space_group": "Cmcm", "property": "orbital make-up of the electronic states", "method": {"name": "r²SCAN, with Löwdin's projections of the states", "program": "our DFT code", "known_error": "In our tests on 61 crystals, our DFT code and VASP agreed within 0.05 eV on a centre and 1 point on a share nine times in ten, but another choice of orbitals often changes a share by 10 to 60% of itself, and typically moves a centre by 0.1 eV, or by 0.3 for an early metal's d and 0.7 for a metal's p."}, "notes": ["Our DFT code projects the states on free atoms' orbitals, made orthogonal by Löwdin's method, and our own script averages over energy, so counts and shares are approximate.", "A shell's centre is the mean energy of the middle 80% of its filled states, over all its element's atoms, and its marks are the means around their 10% and 90% points. Its count includes its share of the bonds, so a formally empty shell has one too.", "In our tests against measurement (in arXiv:1505.05245 and arXiv:2007.11150), r²SCAN put the d states of Zn and Cd 1.6 to 3.2 eV too high.", "Energies are from the Fermi level, and states are counted down to −12 eV, or −17 for Zn 3d. A shell may have gaps between its marks, so its centre is a mean and needn't be a level. Weight in a distant band can pull a mark far out, and the centre too.", "Densities of states are of both spins, and are converged to about 5%, except beside narrow peaks and in dips. Those at the Fermi level are averaged over about 0.1 eV, so beside a steep edge they take in its tail.", "The empty d shell of Ca is projected on for the shares, and not for the counts.", "The d shell of Ca is wide enough to take in part of the neighbours' states, so its weight at the Fermi level can be too high.", "These states are calculated without spin–orbit coupling, which would split Au 5d."], "caution": "Some of these results are doubtful; see the notes after them.", "values": {"filled_shells": {"Au 5d": {"electrons_per_atom": 9.8, "centre_eV": -4.97, "lower_mark_eV": -6.4, "upper_mark_eV": -4.2}, "Zn 3d": {"electrons_per_atom": 10.0, "centre_eV": -7.49, "lower_mark_eV": -7.9, "upper_mark_eV": -6.9}}, "states_at_the_fermi_level_per_eV_per_atom": 0.47, "mean_states_per_eV_per_atom_in_ranges_from_the_fermi_level": {"−1.5 to 0 eV": 0.34, "−0.3 to 0 eV": 0.44, "0 to 0.3 eV": 0.45, "0 to 1.5 eV": 0.45}, "shares_at_the_fermi_level_percent": {"Ca 3d": 32, "Au 5d": 3, "Zn 3d": 1, "the rest": 64}, "states_at_the_fermi_level_per_eV_per_atom_of_its_element": {"Ca 3d": 0.6, "Au 5d": 0.057, "Zn 3d": 0.006}}, "structure": {"cell": {"a": 4.26, "b": 16.166, "c": 9.39}, "sites": [["Ca", "4a", 0, 0, 0], ["Ca", "4c", 0, 0.1958, 0.25], ["Au", "8f", 0, 0.3535, 0.5243], ["Zn", "4c", 0, 0.3979, 0.25], ["Zn", "4c", 0, 0.5533, 0.25], ["Zn", "8f", 0, 0.1902, 0.6133]], "relaxed_in": "r²SCAN", "starting_structure": "a calculated one from the Alexandria database"}, "ground_state": {"method": "r²SCAN", "program": "our DFT code", "energy_above_hull_meV_per_atom": 50, "magnetic_order": "none"}, "notes_on_the_results": {"notes": ["Within 1.5 eV of the Fermi level the density of states, per eV and atom and averaged over about 0.1 eV, is highest (0.52) at +0.85 eV. Within 1.5 eV of the Fermi level it is lowest (0.20) at −1.40 eV.", "The rest of the states lies in shells that aren't named, such as most elements' outer s, or in no orbital, as between the atoms. At the Fermi level it is so large that the named shells are a poor description. Most metals' empty p shells aren't projected on, so their neighbours' counts and shares take in part of that weight."]}, "run_times": {"this_property": ["Our DFT code, r²SCAN single point with density of states, 2 runs (16 atoms, 324 k-points, 1,792-point k-mesh for the density of states): 97 s to 1.9 min each on 16 vCPUs (Intel Xeon).", "Of these, the runs added for the analysis of the shells (methods run: r²SCAN) used 30 vCPU-minutes.", "Of these, the runs added for the analysis of the Fermi level (methods run: r²SCAN) used 26 vCPU-minutes.", "A calculation may also rest on runs that weren't added for it."]}}